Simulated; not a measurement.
{"material": "amorphous In₀.₇Ti₀.₃O₁.₆₅ on GaN", "family": "amorphous insulators on GaN and silicon carbide", "design": {"channel": "GaN", "host": "In", "guest": "Ti", "share": 0.3, "nitrogen": 0}, "what": "one periodic stack of amorphous In₀.₇Ti₀.₃O₁.₆₅ and GaN(0001), with two interfaces", "formula": "Ga120In30Ti13H18N120O80", "method": "Quenched from the melt with the learned potential PET-MAD, and partly relaxed in r²SCAN with the channel's inner planes held. The barriers use this stack's line-up, HSE06 edges for the channel, and dielectric-dependent PBE0 edges for the vibrating glass. The channel is two mirrored halves, whose backs are capped with hydrogen and face each other across a gap.", "check_against_measurements": {"summary": "Barriers for holes were compared with 18 photoemission values from three groups, mostly of simple oxides on GaN. A change of insulator within one group's values was 0.63 eV off, against 1.03 eV for predicting no change, but among the metal oxides alone it was hardly better than predicting no change. Barriers for electrons failed the same check (1.6 eV off, no better than no change), and oxynitrides, the interface's own dipole and the other properties are unchecked.", "properties": {"barrier for holes": {"bar": "missed, with an error in a change of 0.63 eV, where 0.5 was allowed and predicting no change gives 1.03", "least_change_taken_as_resolved": "0.65 eV"}}, "failed": {"barrier for electrons": "an error in a change of 1.63 eV, against a bar of 0.50 and 1.60 for predicting no change"}}, "known_limit": "Against 12 measured cases on GaN and SiC, ten of this method's conduction edges were within about 0.8 eV, as often high as low. MgO's was about 3 eV too low, and that of an oxide of Al and Ti 1.5 eV too high. So a change in the barrier for electrons between insulators was no better than predicting none.", "caveats": ["By our own rule, a cell is partly crystallised if its cations' strongest Bragg peak is over half a perfect crystal's. Glassy ones have 0.15 to 0.4 of it, and some lie between.", "The hybrid's gaps of these glasses can miss those of real films by about 2 eV either way. Silica's is 9.9 eV against a measured 8.9 (Afanas'ev and Stesmans, 2000), and MgO's barriers on GaN are 2.3 eV for holes and 0.1 for electrons, against a measured 1.2 and 2.8 (Supardan and colleagues, 2019)."], "quench_ps": 13.8, "partly_crystallised": false, "strongest_bragg_peak_of_the_cations": 0.303, "barriers_ev": {"electrons": -0.642, "holes": 1.12}, "r2scan_gap_at_one_k_point_ev": 1.461, "largest_force_left_ev_angstrom": 0.094, "structure_from_learned_potential": {"lattice_angstrom": [[9.567, 5.524, 0.0], [-9.567, 5.524, 0.0], [0.0, 0.0, 45.925]], "sites_fractional": [["Ga", 0.004, 0.5033, 0.6111], ["Ga", 0.1717, 0.8322, 0.6113], ["Ga", 0.0034, 0.9981, 0.6098], ["Ga", 0.1655, 0.3296, 0.6117], ["Ga", 0.3334, 0.6667, 0.6103], ["Ga", 0.3323, 0.1656, 0.6134], ["Ga", 0.5043, 0.499, 0.6117], ["Ga", 0.6654, 0.8313, 0.6094], ["Ga", 0.5016, 0.0017, 0.6131], ["Ga", 0.6692, 0.3329, 0.6119], ["Ga", 0.8344, 0.666, 0.6132], ["Ga", 0.8361, 0.1687, 0.6087], ["N", 0.1686, 0.6662, 0.5962], ["N", 0.3359, 0.0015, 0.5978], ["N", 0.1681, 0.1657, 0.5969], ["N", 0.3353, 0.4986, 0.5979], ["N", 0.4991, 0.8347, 0.597], ["N", 0.5003, 0.3303, 0.5979], ["N", 0.6691, 0.6656, 0.597], ["N", 0.8361, 0.9992, 0.5966], ["N", 0.6664, 0.1656, 0.5971], ["N", 0.8353, 0.501, 0.5975], ["N", 0.0021, 0.8302, 0.5975], ["N", 0.0041, 0.3367, 0.5966], ["Ga", 0.1668, 0.6666, 0.5542], ["Ga", 0.334, 0.0006, 0.5553], ["Ga", 0.1675, 0.1668, 0.5547], ["Ga", 0.3337, 0.4997, 0.5551], ["Ga", 0.4995, 0.8341, 0.5546], ["Ga", 0.4998, 0.3325, 0.5553], ["Ga", 0.6673, 0.666, 0.5547], ["Ga", 0.8339, 0.9999, 0.5543], ["Ga", 0.6657, 0.1663, 0.5547], ["Ga", 0.8335, 0.5003, 0.5551], ["Ga", 1.0, 0.8322, 0.5549], ["Ga", 0.0012, 0.3345, 0.5544], ["N", 0.0, 0.5, 0.5405], ["N", 0.1667, 0.8333, 0.5405], ["N", 0.0, 0.0, 0.5405], ["N", 0.1667, 0.3333, 0.5405], ["N", 0.3333, 0.6667, 0.5405], ["N", 0.3333, 0.1667, 0.5405], ["N", 0.5, 0.5, 0.5405], ["N", 0.6667, 0.8333, 0.5405], ["N", 0.5, 0.0, 0.5405], ["N", 0.6667, 0.3333, 0.5405], ["N", 0.8333, 0.6667, 0.5405], ["N", 0.8333, 0.1667, 0.5405], ["Ga", 0.0, 0.5, 0.4978], ["Ga", 0.1667, 0.8333, 0.4978], ["Ga", 0.0, 0.0, 0.4978], ["Ga", 0.1667, 0.3333, 0.4978], ["Ga", 0.3333, 0.6667, 0.4978], ["Ga", 0.3333, 0.1667, 0.4978], ["Ga", 0.5, 0.5, 0.4978], ["Ga", 0.6667, 0.8333, 0.4978], ["Ga", 0.5, 0.0, 0.4978], ["Ga", 0.6667, 0.3333, 0.4978], ["Ga", 0.8333, 0.6667, 0.4978], ["Ga", 0.8333, 0.1667, 0.4978], ["N", 0.1667, 0.6667, 0.4839], ["N", 0.3333, 1.0, 0.4839], ["N", 0.1667, 0.1667, 0.4839], ["N", 0.3333, 0.5, 0.4839], ["N", 0.5, 0.8333, 0.4839], ["N", 0.5, 0.3333, 0.4839], ["N", 0.6667, 0.6667, 0.4839], ["N", 0.8333, 1.0, 0.4839], ["N", 0.6667, 0.1667, 0.4839], ["N", 0.8333, 0.5, 0.4839], ["N", 0.0, 0.8333, 0.4839], ["N", 1.0, 0.3333, 0.4839], ["Ga", 0.1667, 0.6667, 0.4413], ["Ga", 0.3333, 1.0, 0.4413], ["Ga", 0.1667, 0.1667, 0.4413], ["Ga", 0.3333, 0.5, 0.4413], ["Ga", 0.5, 0.8333, 0.4413], ["Ga", 0.5, 0.3333, 0.4413], ["Ga", 0.6667, 0.6667, 0.4413], ["Ga", 0.8333, 1.0, 0.4413], ["Ga", 0.6667, 0.1667, 0.4413], ["Ga", 0.8333, 0.5, 0.4413], ["Ga", 0.0, 0.8333, 0.4413], ["Ga", 1.0, 0.3333, 0.4413], ["N", 0.0, 0.5, 0.4273], ["N", 0.1667, 0.8333, 0.4273], ["N", 0.0, 0.0, 0.4273], ["N", 0.1667, 0.3333, 0.4273], ["N", 0.3333, 0.6667, 0.4273], ["N", 0.3333, 0.1667, 0.4273], ["N", 0.5, 0.5, 0.4273], ["N", 0.6667, 0.8333, 0.4273], ["N", 0.5, 0.0, 0.4273], ["N", 0.6667, 0.3333, 0.4273], ["N", 0.8333, 0.6667, 0.4273], ["N", 0.8333, 0.1667, 0.4273], ["Ga", 0.0, 0.5, 0.3847], ["Ga", 0.1667, 0.8333, 0.3847], ["Ga", 0.0, 0.0, 0.3847], ["Ga", 0.1667, 0.3333, 0.3847], ["Ga", 0.3333, 0.6667, 0.3847], ["Ga", 0.3333, 0.1667, 0.3847], ["Ga", 0.5, 0.5, 0.3847], ["Ga", 0.6667, 0.8333, 0.3847], ["Ga", 0.5, 0.0, 0.3847], ["Ga", 0.6667, 0.3333, 0.3847], ["Ga", 0.8333, 0.6667, 0.3847], ["Ga", 0.8333, 0.1667, 0.3847], ["N", 0.1667, 0.6667, 0.3708], ["N", 0.3333, 1.0, 0.3708], ["N", 0.1667, 0.1667, 0.3708], ["N", 0.3333, 0.5, 0.3708], ["N", 0.5, 0.8333, 0.3708], ["N", 0.5, 0.3333, 0.3708], ["N", 0.6667, 0.6667, 0.3708], ["N", 0.8333, 1.0, 0.3708], ["N", 0.6667, 0.1667, 0.3708], ["N", 0.8333, 0.5, 0.3708], ["N", 0.0, 0.8333, 0.3708], ["N", 1.0, 0.3333, 0.3708], ["H", 0.3333, 1.0, 0.3486], ["H", 0.1667, 0.1667, 0.3486], ["H", 0.3333, 0.5, 0.3486], ["H", 0.5, 0.8333, 0.3486], ["H", 0.6667, 0.6667, 0.3486], ["H", 0.6667, 0.1667, 0.3486], ["H", 0.8333, 0.5, 0.3486], ["H", 0.0, 0.8333, 0.3486], ["H", 1.0, 0.3333, 0.3486], ["Ga", 0.997, 0.4966, 0.0007], ["Ga", 0.1633, 0.8299, 0.999], ["Ga", 0.9975, 0.9952, 0.0019], ["Ga", 0.1635, 0.3276, 0.9997], ["Ga", 0.328, 0.6626, 0.9982], ["Ga", 0.3334, 0.1612, 0.9994], ["Ga", 0.5022, 0.5, 0.9995], ["Ga", 0.6588, 0.8303, 0.9973], ["Ga", 0.4977, 0.997, 0.0015], ["Ga", 0.6611, 0.3282, 0.0021], ["Ga", 0.8333, 0.6681, 0.0012], ["Ga", 0.8297, 0.164, 0.0026], ["N", 0.1636, 0.6638, 0.0134], ["N", 0.3293, 0.9949, 0.0141], ["N", 0.1666, 0.1636, 0.0136], ["N", 0.3308, 0.4969, 0.0124], ["N", 0.4943, 0.8272, 0.0134], ["N", 0.4963, 0.3314, 0.0144], ["N", 0.6646, 0.6681, 0.0136], ["N", 0.8275, 0.9937, 0.0134], ["N", 0.663, 0.1627, 0.0158], ["N", 0.8298, 0.4978, 0.0139], ["N", 0.0006, 0.8321, 0.0154], ["N", 0.0004, 0.331, 0.0148], ["Ga", 0.1668, 0.6669, 0.056], ["Ga", 0.3323, 0.9993, 0.0564], ["Ga", 0.1674, 0.1667, 0.0563], ["Ga", 0.3333, 0.5, 0.0556], ["Ga", 0.4996, 0.8321, 0.056], ["Ga", 0.4992, 0.3333, 0.0565], ["Ga", 0.6662, 0.6673, 0.0561], ["Ga", 0.8318, 0.9981, 0.0563], ["Ga", 0.666, 0.166, 0.0575], ["Ga", 0.8332, 0.5, 0.0565], ["Ga", 0.0008, 0.8331, 0.057], ["Ga", 0.0008, 0.3335, 0.0569], ["N", 0.0, 0.5, 0.0705], ["N", 0.1667, 0.8333, 0.0705], ["N", 0.0, 0.0, 0.0705], ["N", 0.1667, 0.3333, 0.0705], ["N", 0.3333, 0.6667, 0.0705], ["N", 0.3333, 0.1667, 0.0705], ["N", 0.5, 0.5, 0.0705], ["N", 0.6667, 0.8333, 0.0705], ["N", 0.5, 0.0, 0.0705], ["N", 0.6667, 0.3333, 0.0705], ["N", 0.8333, 0.6667, 0.0705], ["N", 0.8333, 0.1667, 0.0705], ["Ga", 0.0, 0.5, 0.1131], ["Ga", 0.1667, 0.8333, 0.1131], ["Ga", 0.0, 0.0, 0.1131], ["Ga", 0.1667, 0.3333, 0.1131], ["Ga", 0.3333, 0.6667, 0.1131], ["Ga", 0.3333, 0.1667, 0.1131], ["Ga", 0.5, 0.5, 0.1131], ["Ga", 0.6667, 0.8333, 0.1131], ["Ga", 0.5, 0.0, 0.1131], ["Ga", 0.6667, 0.3333, 0.1131], ["Ga", 0.8333, 0.6667, 0.1131], ["Ga", 0.8333, 0.1667, 0.1131], ["N", 0.1667, 0.6667, 0.127], ["N", 0.3333, 1.0, 0.127], ["N", 0.1667, 0.1667, 0.127], ["N", 0.3333, 0.5, 0.127], ["N", 0.5, 0.8333, 0.127], ["N", 0.5, 0.3333, 0.127], ["N", 0.6667, 0.6667, 0.127], ["N", 0.8333, 1.0, 0.127], ["N", 0.6667, 0.1667, 0.127], ["N", 0.8333, 0.5, 0.127], ["N", 0.0, 0.8333, 0.127], ["N", 1.0, 0.3333, 0.127], ["Ga", 0.1667, 0.6667, 0.1697], ["Ga", 0.3333, 1.0, 0.1697], ["Ga", 0.1667, 0.1667, 0.1697], ["Ga", 0.3333, 0.5, 0.1697], ["Ga", 0.5, 0.8333, 0.1697], ["Ga", 0.5, 0.3333, 0.1697], ["Ga", 0.6667, 0.6667, 0.1697], ["Ga", 0.8333, 1.0, 0.1697], ["Ga", 0.6667, 0.1667, 0.1697], ["Ga", 0.8333, 0.5, 0.1697], ["Ga", 0.0, 0.8333, 0.1697], ["Ga", 1.0, 0.3333, 0.1697], ["N", 0.0, 0.5, 0.1836], ["N", 0.1667, 0.8333, 0.1836], ["N", 0.0, 0.0, 0.1836], ["N", 0.1667, 0.3333, 0.1836], ["N", 0.3333, 0.6667, 0.1836], ["N", 0.3333, 0.1667, 0.1836], ["N", 0.5, 0.5, 0.1836], ["N", 0.6667, 0.8333, 0.1836], ["N", 0.5, 0.0, 0.1836], ["N", 0.6667, 0.3333, 0.1836], ["N", 0.8333, 0.6667, 0.1836], ["N", 0.8333, 0.1667, 0.1836], ["Ga", 0.0, 0.5, 0.2262], ["Ga", 0.1667, 0.8333, 0.2262], ["Ga", 0.0, 0.0, 0.2262], ["Ga", 0.1667, 0.3333, 0.2262], ["Ga", 0.3333, 0.6667, 0.2262], ["Ga", 0.3333, 0.1667, 0.2262], ["Ga", 0.5, 0.5, 0.2262], ["Ga", 0.6667, 0.8333, 0.2262], ["Ga", 0.5, 0.0, 0.2262], ["Ga", 0.6667, 0.3333, 0.2262], ["Ga", 0.8333, 0.6667, 0.2262], ["Ga", 0.8333, 0.1667, 0.2262], ["N", 0.1667, 0.6667, 0.2401], ["N", 0.3333, 1.0, 0.2401], ["N", 0.1667, 0.1667, 0.2401], ["N", 0.3333, 0.5, 0.2401], ["N", 0.5, 0.8333, 0.2401], ["N", 0.5, 0.3333, 0.2401], ["N", 0.6667, 0.6667, 0.2401], ["N", 0.8333, 1.0, 0.2401], ["N", 0.6667, 0.1667, 0.2401], ["N", 0.8333, 0.5, 0.2401], ["N", 0.0, 0.8333, 0.2401], ["N", 1.0, 0.3333, 0.2401], ["H", 0.3333, 1.0, 0.2624], ["H", 0.1667, 0.1667, 0.2624], ["H", 0.3333, 0.5, 0.2624], ["H", 0.5, 0.8333, 0.2624], ["H", 0.6667, 0.6667, 0.2624], ["H", 0.6667, 0.1667, 0.2624], ["H", 0.8333, 0.5, 0.2624], ["H", 0.0, 0.8333, 0.2624], ["H", 1.0, 0.3333, 0.2624], ["O", 0.4854, 0.5348, 0.7537], ["Ti", 0.3779, 0.8573, 0.7407], ["In", 0.1563, 0.4904, 0.9326], ["In", 0.6673, 0.2353, 0.7319], ["O", 0.8783, 0.7725, 0.9097], ["O", 0.9692, 0.0737, 0.7034], ["O", 0.7892, 0.6225, 0.8031], ["O", 0.7338, 0.1169, 0.7594], ["Ti", 0.6369, 0.7495, 0.7285], ["In", 0.2356, 0.6802, 0.8544], ["O", 0.784, 0.8828, 0.7504], ["O", 0.397, 0.8375, 0.8288], ["O", 0.7316, 0.9114, 0.806], ["O", 0.0029, 0.9917, 0.6509], ["O", 0.0676, 0.5837, 0.8238], ["In", 0.9503, 0.6833, 0.8344], ["O", 0.1346, 0.823, 0.9592], ["O", 0.2166, 0.6776, 0.752], ["Ti", 0.0838, 0.3046, 0.8442], ["O", 0.0572, 0.1639, 0.8654], ["In", 0.0811, 0.532, 0.7815], ["O", 0.1075, 0.585, 0.8959], ["In", 0.4213, 0.5126, 0.7973], ["O", 0.8494, 0.7071, 0.9624], ["O", 0.4932, 0.9943, 0.9617], ["O", 0.8528, 0.1794, 0.6482], ["Ti", 0.1578, 0.6554, 0.6788], ["O", 0.0041, 0.2037, 0.7513], ["O", 0.2348, 0.2989, 0.8189], ["O", 0.174, 0.8149, 0.6511], ["O", 0.4319, 0.38, 0.8666], ["O", 0.3034, 0.4478, 0.9107], ["O", 0.4932, 0.7955, 0.7502], ["In", 0.6664, 0.4928, 0.6777], ["O", 0.99, 0.789, 0.7609], ["Ti", 0.9339, 0.4594, 0.8842], ["O", 0.174, 0.3215, 0.6517], ["In", 0.1646, 0.9841, 0.7511], ["In", 0.8655, 0.8423, 0.7903], ["O", 0.3266, 0.9545, 0.7706], ["In", 0.9744, 0.1447, 0.938], ["O", 0.9235, 0.3211, 0.8594], ["In", 0.4996, 0.8339, 0.6756], ["O", 0.6599, 0.8421, 0.649], ["O", 0.1658, 0.5181, 0.6985], ["O", 0.8357, 0.1763, 0.9629], ["In", 0.8857, 0.6089, 0.7347], ["O", 0.5111, 0.4997, 0.6519], ["In", 0.4324, 0.0236, 0.8098], ["O", 0.6859, 0.3418, 0.6517], ["O", 0.4867, 0.0432, 0.7213], ["O", 0.0004, 0.9949, 0.9612], ["In", 0.7697, 0.1187, 0.804], ["O", 0.8035, 0.1911, 0.7066], ["O", 0.1258, 0.9966, 0.9081], ["In", 0.6869, 0.6862, 0.9359], ["In", 0.0197, 0.8334, 0.6734], ["In", 0.4569, 0.8264, 0.9325], ["O", 0.0187, 0.5137, 0.6516], ["In", 0.3011, 0.5502, 0.734], ["O", 0.7858, 0.4303, 0.7065], ["In", 0.3652, 0.3336, 0.937], ["O", 0.5853, 0.3408, 0.7554], ["O", 0.6747, 0.0397, 0.849], ["O", 0.4869, 0.6203, 0.8364], ["O", 0.6747, 0.169, 0.9168], ["O", 0.4896, 0.2915, 0.703], ["In", 0.8301, 0.0053, 0.6687], ["In", 0.6995, 0.4101, 0.7935], ["In", 0.8574, 0.3404, 0.6732], ["O", 0.7218, 0.6468, 0.7156], ["O", 0.5876, 0.5919, 0.8972], ["In", 0.3381, 0.4947, 0.6715], ["O", 0.1857, 0.0044, 0.7044], ["Ti", 0.4335, 0.3451, 0.7357], ["O", 0.808, 0.4433, 0.9135], ["O", 0.3621, 0.1665, 0.9596], ["O", 0.5004, 0.003, 0.6538], ["Ti", 0.1168, 0.2199, 0.7795], ["O", 0.1621, 0.3125, 0.9581], ["O", 0.3224, 0.8045, 0.7007], ["O", 0.9838, 0.4692, 0.9609], ["O", 0.3507, 0.0977, 0.8432], ["O", 0.8803, 0.4592, 0.7667], ["O", 0.4881, 0.2698, 0.9114], ["Ti", 0.8361, 0.0741, 0.7317], ["O", 0.6318, 0.2011, 0.8084], ["Ti", 0.4114, 0.5501, 0.8787], ["O", 0.1393, 0.7996, 0.8607], ["Ti", 0.8178, 0.3242, 0.9427], ["O", 0.4704, 0.6535, 0.702], ["In", 0.3967, 0.0716, 0.6832], ["O", 0.3091, 0.6577, 0.9574], ["O", 0.503, 0.3773, 0.8102], ["In", 0.9539, 0.9421, 0.8781], ["O", 0.9879, 0.2459, 0.8081], ["O", 0.8178, 0.5062, 0.8609], ["O", 0.5229, 0.504, 0.9596], ["O", 0.4313, 0.7245, 0.8895], ["O", 0.2824, 0.2182, 0.7579], ["In", 0.2687, 0.9794, 0.8818], ["In", 0.581, 0.8331, 0.8373], ["O", 0.626, 0.8167, 0.9563], ["Ti", 0.3698, 0.272, 0.8354], ["O", 0.3265, 0.6651, 0.651], ["In", 0.167, 0.1738, 0.6825], ["O", 0.9573, 0.3156, 0.9145], ["O", 0.2969, 0.3642, 0.7099], ["O", 0.2302, 0.4826, 0.8572], ["O", 0.0352, 0.6896, 0.7008], ["O", 0.4056, 0.9728, 0.9107], ["O", 0.8453, 0.01, 0.9059], ["O", 0.6586, 0.2933, 0.9624], ["O", 0.8341, 0.6716, 0.6536], ["O", 0.6837, 0.9102, 0.7049], ["In", 0.6389, 0.4397, 0.8866], ["O", 0.3111, 0.1494, 0.6533], ["In", 0.7896, 0.1374, 0.884], ["Ti", 0.508, 0.136, 0.9346], ["Ti", 0.0146, 0.8565, 0.9397], ["O", 0.063, 0.038, 0.7863], ["O", 0.2237, 0.4524, 0.7766], ["O", 0.9196, 0.8517, 0.8385]]}, "structure_after_r2scan": {"lattice_angstrom": [[9.567, 5.524, 0.0], [-9.567, 5.524, 0.0], [0.0, 0.0, 45.925]], "sites_fractional": [["Ga", 0.0034, 0.5046, 0.6107], ["Ga", 0.1707, 0.8335, 0.6109], ["Ga", 0.0025, 0.9997, 0.6097], ["Ga", 0.1654, 0.3311, 0.6112], ["Ga", 0.3328, 0.6684, 0.6098], ["Ga", 0.3315, 0.1665, 0.6129], ["Ga", 0.5033, 0.5003, 0.6113], ["Ga", 0.665, 0.8331, 0.609], ["Ga", 0.5008, 0.0033, 0.6125], ["Ga", 0.6683, 0.3342, 0.6116], ["Ga", 0.8336, 0.6672, 0.6127], ["Ga", 0.8356, 0.1706, 0.6084], ["N", 0.168, 0.668, 0.5961], ["N", 0.3348, 0.0025, 0.5977], ["N", 0.1674, 0.1667, 0.5968], ["N", 0.3347, 0.5002, 0.5978], ["N", 0.4987, 0.8362, 0.5967], ["N", 0.4995, 0.3316, 0.5978], ["N", 0.6684, 0.667, 0.5969], ["N", 0.8356, 0.0011, 0.5965], ["N", 0.666, 0.1673, 0.5969], ["N", 0.8349, 0.5023, 0.5974], ["N", 0.0014, 0.832, 0.5975], ["N", 0.004, 0.3384, 0.5964], ["Ga", 0.1666, 0.6668, 0.5541], ["Ga", 0.3338, 0.0007, 0.5551], ["Ga", 0.1674, 0.167, 0.5546], ["Ga", 0.3337, 0.4999, 0.5549], ["Ga", 0.4995, 0.8343, 0.5544], ["Ga", 0.4997, 0.3326, 0.5551], ["Ga", 0.6672, 0.6662, 0.5546], ["Ga", 0.8339, 0.0001, 0.5541], ["Ga", 0.6656, 0.1666, 0.5546], ["Ga", 0.8335, 0.5005, 0.5549], ["Ga", 0.9999, 0.8324, 0.5548], ["Ga", 0.0013, 0.3348, 0.5543], ["N", 0.0, 0.5, 0.5405], ["N", 0.1667, 0.8333, 0.5405], ["N", 0.0, 0.0, 0.5405], ["N", 0.1667, 0.3333, 0.5405], ["N", 0.3333, 0.6667, 0.5405], ["N", 0.3333, 0.1667, 0.5405], ["N", 0.5, 0.5, 0.5405], ["N", 0.6667, 0.8333, 0.5405], ["N", 0.5, 0.0, 0.5405], ["N", 0.6667, 0.3333, 0.5405], ["N", 0.8333, 0.6667, 0.5405], ["N", 0.8333, 0.1667, 0.5405], ["Ga", 0.0, 0.5, 0.4978], ["Ga", 0.1667, 0.8333, 0.4978], ["Ga", 0.0, 0.0, 0.4978], ["Ga", 0.1667, 0.3333, 0.4978], ["Ga", 0.3333, 0.6667, 0.4978], ["Ga", 0.3333, 0.1667, 0.4978], ["Ga", 0.5, 0.5, 0.4978], ["Ga", 0.6667, 0.8333, 0.4978], ["Ga", 0.5, 0.0, 0.4978], ["Ga", 0.6667, 0.3333, 0.4978], ["Ga", 0.8333, 0.6667, 0.4978], ["Ga", 0.8333, 0.1667, 0.4978], ["N", 0.1667, 0.6667, 0.4839], ["N", 0.3333, 1.0, 0.4839], ["N", 0.1667, 0.1667, 0.4839], ["N", 0.3333, 0.5, 0.4839], ["N", 0.5, 0.8333, 0.4839], ["N", 0.5, 0.3333, 0.4839], ["N", 0.6667, 0.6667, 0.4839], ["N", 0.8333, 1.0, 0.4839], ["N", 0.6667, 0.1667, 0.4839], ["N", 0.8333, 0.5, 0.4839], ["N", 0.0, 0.8333, 0.4839], ["N", 1.0, 0.3333, 0.4839], ["Ga", 0.1667, 0.6667, 0.4413], ["Ga", 0.3333, 1.0, 0.4413], ["Ga", 0.1667, 0.1667, 0.4413], ["Ga", 0.3333, 0.5, 0.4413], ["Ga", 0.5, 0.8333, 0.4413], ["Ga", 0.5, 0.3333, 0.4413], ["Ga", 0.6667, 0.6667, 0.4413], ["Ga", 0.8333, 1.0, 0.4413], ["Ga", 0.6667, 0.1667, 0.4413], ["Ga", 0.8333, 0.5, 0.4413], ["Ga", 0.0, 0.8333, 0.4413], ["Ga", 1.0, 0.3333, 0.4413], ["N", 0.0, 0.5, 0.4273], ["N", 0.1667, 0.8333, 0.4273], ["N", 0.0, 0.0, 0.4273], ["N", 0.1667, 0.3333, 0.4273], ["N", 0.3333, 0.6667, 0.4273], ["N", 0.3333, 0.1667, 0.4273], ["N", 0.5, 0.5, 0.4273], ["N", 0.6667, 0.8333, 0.4273], ["N", 0.5, 0.0, 0.4273], ["N", 0.6667, 0.3333, 0.4273], ["N", 0.8333, 0.6667, 0.4273], ["N", 0.8333, 0.1667, 0.4273], ["Ga", 0.0, 0.5, 0.3847], ["Ga", 0.1667, 0.8333, 0.3847], ["Ga", 0.0, 0.0, 0.3847], ["Ga", 0.1667, 0.3333, 0.3847], ["Ga", 0.3333, 0.6667, 0.3847], ["Ga", 0.3333, 0.1667, 0.3847], ["Ga", 0.5, 0.5, 0.3847], ["Ga", 0.6667, 0.8333, 0.3847], ["Ga", 0.5, 0.0, 0.3847], ["Ga", 0.6667, 0.3333, 0.3847], ["Ga", 0.8333, 0.6667, 0.3847], ["Ga", 0.8333, 0.1667, 0.3847], ["N", 0.1667, 0.6667, 0.3708], ["N", 0.3333, 1.0, 0.3708], ["N", 0.1667, 0.1667, 0.3708], ["N", 0.3333, 0.5, 0.3708], ["N", 0.5, 0.8333, 0.3708], ["N", 0.5, 0.3333, 0.3708], ["N", 0.6667, 0.6667, 0.3708], ["N", 0.8333, 1.0, 0.3708], ["N", 0.6667, 0.1667, 0.3708], ["N", 0.8333, 0.5, 0.3708], ["N", 0.0, 0.8333, 0.3708], ["N", 1.0, 0.3333, 0.3708], ["H", 0.3333, 1.0, 0.3486], ["H", 0.1667, 0.1667, 0.3486], ["H", 0.3333, 0.5, 0.3486], ["H", 0.5, 0.8333, 0.3486], ["H", 0.6667, 0.6667, 0.3486], ["H", 0.6667, 0.1667, 0.3486], ["H", 0.8333, 0.5, 0.3486], ["H", 0.0, 0.8333, 0.3486], ["H", 1.0, 0.3333, 0.3486], ["Ga", 0.9989, 0.4989, 0.0007], ["Ga", 0.1649, 0.8327, 0.9988], ["Ga", 0.9989, 0.9979, 0.0018], ["Ga", 0.1655, 0.3305, 0.9996], ["Ga", 0.3302, 0.6657, 0.9979], ["Ga", 0.335, 0.164, 0.9991], ["Ga", 0.5039, 0.5024, 0.9992], ["Ga", 0.6605, 0.8328, 0.9973], ["Ga", 0.4991, 0.9995, 0.0013], ["Ga", 0.6627, 0.3306, 0.0022], ["Ga", 0.8355, 0.6707, 0.0009], ["Ga", 0.831, 0.1665, 0.0024], ["N", 0.1655, 0.6665, 0.0132], ["N", 0.3308, 0.9976, 0.0139], ["N", 0.1683, 0.1661, 0.0135], ["N", 0.333, 0.4998, 0.0122], ["N", 0.4961, 0.8301, 0.0133], ["N", 0.498, 0.3336, 0.0142], ["N", 0.6667, 0.6704, 0.0134], ["N", 0.8291, 0.9964, 0.0133], ["N", 0.6646, 0.165, 0.0156], ["N", 0.8317, 0.5002, 0.0138], ["N", 0.0023, 0.8346, 0.0152], ["N", 0.002, 0.3332, 0.0147], ["Ga", 0.1671, 0.6673, 0.056], ["Ga", 0.3325, 0.9996, 0.0563], ["Ga", 0.1675, 0.1671, 0.0563], ["Ga", 0.3334, 0.5003, 0.0556], ["Ga", 0.4996, 0.8324, 0.056], ["Ga", 0.4993, 0.3335, 0.0566], ["Ga", 0.6665, 0.6676, 0.056], ["Ga", 0.832, 0.9985, 0.0563], ["Ga", 0.6661, 0.1662, 0.0574], ["Ga", 0.8333, 0.5004, 0.0566], ["Ga", 0.0009, 0.8334, 0.057], ["Ga", 0.001, 0.3337, 0.0569], ["N", 0.0, 0.5, 0.0705], ["N", 0.1667, 0.8333, 0.0705], ["N", 0.0, 0.0, 0.0705], ["N", 0.1667, 0.3333, 0.0705], ["N", 0.3333, 0.6667, 0.0705], ["N", 0.3333, 0.1667, 0.0705], ["N", 0.5, 0.5, 0.0705], ["N", 0.6667, 0.8333, 0.0705], ["N", 0.5, 0.0, 0.0705], ["N", 0.6667, 0.3333, 0.0705], ["N", 0.8333, 0.6667, 0.0705], ["N", 0.8333, 0.1667, 0.0705], ["Ga", 0.0, 0.5, 0.1131], ["Ga", 0.1667, 0.8333, 0.1131], ["Ga", 0.0, 0.0, 0.1131], ["Ga", 0.1667, 0.3333, 0.1131], ["Ga", 0.3333, 0.6667, 0.1131], ["Ga", 0.3333, 0.1667, 0.1131], ["Ga", 0.5, 0.5, 0.1131], ["Ga", 0.6667, 0.8333, 0.1131], ["Ga", 0.5, 0.0, 0.1131], ["Ga", 0.6667, 0.3333, 0.1131], ["Ga", 0.8333, 0.6667, 0.1131], ["Ga", 0.8333, 0.1667, 0.1131], ["N", 0.1667, 0.6667, 0.127], ["N", 0.3333, 1.0, 0.127], ["N", 0.1667, 0.1667, 0.127], ["N", 0.3333, 0.5, 0.127], ["N", 0.5, 0.8333, 0.127], ["N", 0.5, 0.3333, 0.127], ["N", 0.6667, 0.6667, 0.127], ["N", 0.8333, 1.0, 0.127], ["N", 0.6667, 0.1667, 0.127], ["N", 0.8333, 0.5, 0.127], ["N", 0.0, 0.8333, 0.127], ["N", 1.0, 0.3333, 0.127], ["Ga", 0.1667, 0.6667, 0.1697], ["Ga", 0.3333, 1.0, 0.1697], ["Ga", 0.1667, 0.1667, 0.1697], ["Ga", 0.3333, 0.5, 0.1697], ["Ga", 0.5, 0.8333, 0.1697], ["Ga", 0.5, 0.3333, 0.1697], ["Ga", 0.6667, 0.6667, 0.1697], ["Ga", 0.8333, 1.0, 0.1697], ["Ga", 0.6667, 0.1667, 0.1697], ["Ga", 0.8333, 0.5, 0.1697], ["Ga", 0.0, 0.8333, 0.1697], ["Ga", 1.0, 0.3333, 0.1697], ["N", 0.0, 0.5, 0.1836], ["N", 0.1667, 0.8333, 0.1836], ["N", 0.0, 0.0, 0.1836], ["N", 0.1667, 0.3333, 0.1836], ["N", 0.3333, 0.6667, 0.1836], ["N", 0.3333, 0.1667, 0.1836], ["N", 0.5, 0.5, 0.1836], ["N", 0.6667, 0.8333, 0.1836], ["N", 0.5, 0.0, 0.1836], ["N", 0.6667, 0.3333, 0.1836], ["N", 0.8333, 0.6667, 0.1836], ["N", 0.8333, 0.1667, 0.1836], ["Ga", 0.0, 0.5, 0.2262], ["Ga", 0.1667, 0.8333, 0.2262], ["Ga", 0.0, 0.0, 0.2262], ["Ga", 0.1667, 0.3333, 0.2262], ["Ga", 0.3333, 0.6667, 0.2262], ["Ga", 0.3333, 0.1667, 0.2262], ["Ga", 0.5, 0.5, 0.2262], ["Ga", 0.6667, 0.8333, 0.2262], ["Ga", 0.5, 0.0, 0.2262], ["Ga", 0.6667, 0.3333, 0.2262], ["Ga", 0.8333, 0.6667, 0.2262], ["Ga", 0.8333, 0.1667, 0.2262], ["N", 0.1667, 0.6667, 0.2401], ["N", 0.3333, 1.0, 0.2401], ["N", 0.1667, 0.1667, 0.2401], ["N", 0.3333, 0.5, 0.2401], ["N", 0.5, 0.8333, 0.2401], ["N", 0.5, 0.3333, 0.2401], ["N", 0.6667, 0.6667, 0.2401], ["N", 0.8333, 1.0, 0.2401], ["N", 0.6667, 0.1667, 0.2401], ["N", 0.8333, 0.5, 0.2401], ["N", 0.0, 0.8333, 0.2401], ["N", 1.0, 0.3333, 0.2401], ["H", 0.3333, 1.0, 0.2624], ["H", 0.1667, 0.1667, 0.2624], ["H", 0.3333, 0.5, 0.2624], ["H", 0.5, 0.8333, 0.2624], ["H", 0.6667, 0.6667, 0.2624], ["H", 0.6667, 0.1667, 0.2624], ["H", 0.8333, 0.5, 0.2624], ["H", 0.0, 0.8333, 0.2624], ["H", 1.0, 0.3333, 0.2624], ["O", 0.4853, 0.5422, 0.7532], ["Ti", 0.3744, 0.8627, 0.7402], ["In", 0.1597, 0.4983, 0.9325], ["In", 0.6658, 0.2399, 0.732], ["O", 0.8812, 0.7797, 0.9095], ["O", 0.9681, 0.0796, 0.7035], ["O", 0.79, 0.6296, 0.8029], ["O", 0.7323, 0.121, 0.7592], ["Ti", 0.634, 0.7522, 0.7282], ["In", 0.2373, 0.6894, 0.8535], ["O", 0.7829, 0.8877, 0.7497], ["O", 0.4011, 0.8463, 0.8285], ["O", 0.722, 0.911, 0.8047], ["O", 0.0002, 0.9947, 0.6509], ["O", 0.0691, 0.5951, 0.8232], ["In", 0.9504, 0.6925, 0.8345], ["O", 0.1398, 0.8305, 0.9589], ["O", 0.212, 0.6824, 0.751], ["Ti", 0.0872, 0.3123, 0.8441], ["O", 0.0632, 0.172, 0.8654], ["In", 0.0805, 0.5389, 0.7812], ["O", 0.1135, 0.5945, 0.8955], ["In", 0.4223, 0.5209, 0.7969], ["O", 0.8535, 0.7095, 0.9619], ["O", 0.496, 1.0, 0.9614], ["O", 0.8514, 0.1845, 0.648], ["Ti", 0.1548, 0.6596, 0.6783], ["O", 0.0028, 0.2101, 0.7511], ["O", 0.2367, 0.3071, 0.8186], ["O", 0.1699, 0.8169, 0.651], ["O", 0.434, 0.3886, 0.8665], ["O", 0.304, 0.4542, 0.9101], ["O", 0.4884, 0.7994, 0.7493], ["In", 0.6635, 0.4953, 0.6774], ["O", 0.986, 0.7961, 0.7598], ["Ti", 0.939, 0.4691, 0.8842], ["O", 0.1736, 0.3241, 0.6514], ["In", 0.1613, 0.9904, 0.7509], ["In", 0.8625, 0.848, 0.7899], ["O", 0.3221, 0.9593, 0.7704], ["In", 0.9772, 0.1509, 0.938], ["O", 0.929, 0.3321, 0.8593], ["In", 0.4984, 0.8373, 0.6751], ["O", 0.6597, 0.8477, 0.6485], ["O", 0.1667, 0.5232, 0.6977], ["O", 0.8366, 0.1811, 0.9626], ["In", 0.883, 0.6137, 0.7344], ["O", 0.508, 0.5012, 0.6515], ["In", 0.4316, 0.0296, 0.809], ["O", 0.6838, 0.3445, 0.6514], ["O", 0.4841, 0.0489, 0.7212], ["O", 0.0009, 0.9994, 0.9609], ["In", 0.7695, 0.1225, 0.8037], ["O", 0.8006, 0.194, 0.7063], ["O", 0.1278, 0.0029, 0.9081], ["In", 0.6903, 0.6905, 0.9359], ["In", 0.0151, 0.8356, 0.6735], ["In", 0.4638, 0.8344, 0.9322], ["O", 0.0177, 0.517, 0.6513], ["In", 0.3003, 0.5575, 0.7337], ["O", 0.7833, 0.4337, 0.7064], ["In", 0.3661, 0.3397, 0.9365], ["O", 0.5858, 0.3495, 0.755], ["O", 0.6862, 0.0488, 0.8488], ["O", 0.4878, 0.6271, 0.8365], ["O", 0.6765, 0.1773, 0.9167], ["O", 0.4861, 0.2963, 0.7028], ["In", 0.8285, 0.0108, 0.6687], ["In", 0.6994, 0.4166, 0.7934], ["In", 0.8554, 0.3449, 0.6732], ["O", 0.7194, 0.651, 0.7151], ["O", 0.5905, 0.5979, 0.8971], ["In", 0.3357, 0.4985, 0.6712], ["O", 0.1827, 0.007, 0.7042], ["Ti", 0.4315, 0.3504, 0.7353], ["O", 0.8109, 0.4491, 0.9133], ["O", 0.3627, 0.1717, 0.9592], ["O", 0.4963, 0.0047, 0.6532], ["Ti", 0.115, 0.2263, 0.7791], ["O", 0.1646, 0.3187, 0.9579], ["O", 0.3212, 0.8118, 0.7001], ["O", 0.9864, 0.4745, 0.9607], ["O", 0.3526, 0.1055, 0.8427], ["O", 0.8794, 0.4652, 0.7665], ["O", 0.4892, 0.2747, 0.911], ["Ti", 0.8341, 0.0777, 0.7314], ["O", 0.6317, 0.2061, 0.8077], ["Ti", 0.4144, 0.5572, 0.8782], ["O", 0.1427, 0.8107, 0.8601], ["Ti", 0.8196, 0.3307, 0.9429], ["O", 0.4709, 0.6585, 0.7013], ["In", 0.392, 0.0708, 0.6828], ["O", 0.3142, 0.6651, 0.957], ["O", 0.502, 0.3837, 0.8096], ["In", 0.9561, 0.9503, 0.8783], ["O", 0.9882, 0.2516, 0.8083], ["O", 0.8214, 0.5139, 0.8609], ["O", 0.5249, 0.5081, 0.9593], ["O", 0.4411, 0.7357, 0.8886], ["O", 0.2806, 0.2231, 0.7579], ["In", 0.2725, 0.9889, 0.8818], ["In", 0.5838, 0.8403, 0.8387], ["O", 0.63, 0.8219, 0.9562], ["Ti", 0.3707, 0.2796, 0.8352], ["O", 0.325, 0.6689, 0.6505], ["In", 0.166, 0.1769, 0.6822], ["O", 0.9593, 0.3227, 0.9146], ["O", 0.2954, 0.3695, 0.71], ["O", 0.2329, 0.4917, 0.8566], ["O", 0.032, 0.6918, 0.7006], ["O", 0.4093, 0.98, 0.9104], ["O", 0.8484, 0.0193, 0.9055], ["O", 0.6606, 0.3004, 0.9623], ["O", 0.8317, 0.673, 0.6533], ["O", 0.682, 0.9142, 0.7047], ["In", 0.6419, 0.4458, 0.8867], ["O", 0.3084, 0.15, 0.6529], ["In", 0.7943, 0.149, 0.8844], ["Ti", 0.5082, 0.1414, 0.9348], ["Ti", 0.0178, 0.8625, 0.9396], ["O", 0.0592, 0.044, 0.7862], ["O", 0.2228, 0.4586, 0.7764], ["O", 0.9176, 0.86, 0.8385]]}, "definitions": "The barrier for holes is the channel's valence edge less the insulator's, and that for electrons is the insulator's conduction edge less the channel's. By our own rule, the glass's valence edge passes over one filled level for every 20 anions, which in oxides usually puts it 0.2 to 0.7 eV under the highest, and with nitrogen can put it further. Its conduction edge passes over up to as many empty levels that are spread over fewer than ten atoms.", "run_times": ["r²SCAN and HSE06 on the channel's crystal (4 atoms): 11 s on 16 vCPUs (Intel Xeon).", "melt, quench and vibrations of the glass with PET-MAD, 6 runs (114 atoms): 1,608 to 2,922 s each on 4 vCPUs (AMD EPYC, Intel Xeon).", "r²SCAN relaxation of the glass in the DFT code, 6 runs (114 atoms): 262 to 987 s each on 16 vCPUs (AMD EPYC, Intel Xeon).", "levels of the glass in the DFT code, once with HSE06 and twice with dielectric-dependent PBE0, 6 runs (114 atoms): 445 to 1,328 s each on 16 vCPUs (AMD EPYC, Intel Xeon).", "melt and quench of the insulator on the channel with PET-MAD, 10 runs (291 atoms): 790 to 1,537 s each on 16 vCPUs (AMD EPYC, Intel Xeon).", "r²SCAN relaxation of the stack in the DFT code, 10 runs (381 atoms): 541 to 957 s each on 16 vCPUs (AMD EPYC, Intel Xeon)."]}